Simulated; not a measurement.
{"formula": "BaSrPdCu", "space_group": "R3m", "property": "one free layer's structure and bands, and the energy to peel it off the crystal", "method": {"name": "r²SCAN+rVV10", "program": "dft", "known_error": "In our tests its exfoliation energies lay within the wide scatter of measurements for three crystals and 35% under the one measurement for a fourth, and of gapless layers only graphene has been compared, whose work function it put 0.3 eV too low."}, "notes": ["The layer is polar, so its work functions are for its lower face and then its upper one, by the heights in its structure.", "The layer's values leave out spin–orbit coupling.", "The layer was relaxed with about 14 Å of vacuum between its images, keeping its symmetry, and wasn't tested for distortions or unstable vibrations. Its cell is converged to about 0.3% by its stress, with any steps made between relaxations in fixed cells.", "The space group and the ground state are the bulk crystal's, as are the sizes of the errors in the later notes, though their warnings about the method hold for the layer too."], "caution": "Some of these results are doubtful; see the notes after them.", "structure": {"free_layer": {"layer_group_in_its_standard_setting": "p3m1", "cell": {"a": 4.437, "b": 4.437, "gamma": 120.0}, "columns": ["element", "x", "y", "height_Å"], "atoms": [["Ba", 0.0, 0.0, -1.955], ["Sr", 0.0, 0.0, 1.955], ["Pd", 0.6667, 0.3333, 0.073], ["Cu", 0.3333, 0.6667, 0.101]], "relaxed_in": "r²SCAN+rVV10"}, "bulk_crystal": {"cell": {"a": 4.414, "c": 24.014}, "sites": [["Ba", "3a", 0, 0, 0], ["Sr", "3a", 0, 0, 0.1662], ["Pd", "3a", 0, 0, 0.7529], ["Cu", "3a", 0, 0, 0.4204]], "relaxed_in": "r²SCAN+rVV10", "starting_structure": "a calculated one from the Alexandria database"}}, "values": {"exfoliation_energy_meV_per_Å2": 40.7, "exfoliation_energy_meV_per_atom": 172, "layer_band_gap_eV": 0.0, "layer_states_at_fermi_level_per_eV_per_atom": 1.02, "layer_work_function_eV": [2.94, 3.03], "layer_step_in_vacuum_level_eV": 0.08, "layer_magnetic_order": "none", "layer_thickness_between_outermost_nuclei_Å": 3.91, "layer_strain_when_freed_percent": 0.5, "layer_spacing_in_the_crystal_Å": 8.0, "shortest_contact_between_layers_Å": 4.75}, "ground_state": {"method": "r²SCAN+rVV10", "program": "dft", "energy_above_hull_meV_per_atom": 25, "magnetic_order": "none"}, "notes_on_the_results": {"notes": ["Those differ slightly, which adds to the error of any difference between the runs, and can by itself fail a check.", "The shortest contact between the crystal's layers is Ba–Sr, which may be partly a chemical bond, unlike those in the van der Waals crystals of our tests."]}, "run_times": {"this_property": ["r²SCAN+rVV10 single point, 3 runs (4 atoms, 1,521 k-points): 71 to 78 s each on 4 vCPUs (AMD EPYC), summing to 3.8 min.", "r²SCAN+rVV10 single point (4 atoms, 1,521 k-points): 38 s on 16 vCPUs (AMD EPYC).", "r²SCAN+rVV10 single point, 4 runs (4 atoms, 169 k-points, cell with vacuum): from 27 s to 2.3 min (spin-polarised) on 4 vCPUs (AMD EPYC), summing to 5.3 min.", "r²SCAN+rVV10 relaxation in a fixed cell, 3 runs (4 atoms, 169 k-points, cell with vacuum): from 65 s (3 steps) to 80 s (4 steps) on 4 vCPUs (AMD EPYC), summing to 3.5 min.", "r²SCAN+rVV10 single point with band energies (4 atoms, 169 k-points, bands at 111 k-points, cell with vacuum): 20 s on 16 vCPUs (AMD EPYC).", "Together these used 66 vCPU-minutes."]}}